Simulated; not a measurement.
{"series": "The ions of Mo(CO)₃₋ₙ(PF3)ₙ, in the gas", "what_changes": "the number of CO ligands that PF3 replaces, n", "about": "These values are gathered from the members' own records, and the series may have further members that aren't given here. A pair of members is compared in the methods that have both. The methods disagree on it if two put it in opposite orders, each by more than any stated margin, and it's otherwise too close to tell if one is within that margin. Signs are counted likewise. A percentage is null where the mean size is within the margin. Agreement between methods doesn't show that they're right.", "quantities": [{"quantity": "the vertical ionisation energy, in eV", "methods_and_checks": ["Single points in PySCF, in a triple-zeta basis with diffuse functions (quadruple zeta for CCSD(T)), on ωB97X-D3(BJ) structures, with a shared spin–orbit shift and, unless the value is vertical, zero-point energy. A member may never have been made. The check that follows covers only the members that are marked as within it. On 24 measured vertical ionisation energies of transition metals' compounds (d⁰ and d¹⁰ halides and oxides, metallocenes and two carbonyls), ωB97M-V is off by a mean of 0.22 eV (2.3%), which passes the limit of 5% that was set beforehand, as do its trends."], "members": [{"member": "Mo(CO)3", "note": "It's within the check.", "ωB97M-V": 8.07, "PBE0-D3(BJ)": 8.3, "r²SCAN-D4": 8.34, "B2GP-PLYP-D3(BJ)": 8.45, "CCSD(T)": 8.31}, {"member": "Mo(CO)2(PF3)", "ωB97M-V": 8.22, "PBE0-D3(BJ)": 8.41, "r²SCAN-D4": 8.42, "B2GP-PLYP-D3(BJ)": 8.6}, {"member": "Mo(PF3)3", "ωB97M-V": 8.72, "PBE0-D3(BJ)": 8.8, "r²SCAN-D4": 8.72, "B2GP-PLYP-D3(BJ)": 9.07}], "agreement": {"margin": 0.05, "all methods": {"on_each_member's_sign": {"agree": 3, "disagree": 0}, "on_each_pair's_order": {"agree": 3, "disagree": 0}}, "PBE0-D3(BJ) against ωB97M-V": {"on_each_member's_sign": {"agree": 3, "disagree": 0}, "on_each_pair's_order": {"agree": 3, "disagree": 0}, "mean_difference": 0.167, "mean_absolute_difference_as_percent_of_the_mean_size": 2.0, "mean_absolute_difference_in_changes_between_members_as_percent_of_their_mean_size": 23.1}, "r²SCAN-D4 against ωB97M-V": {"on_each_member's_sign": {"agree": 3, "disagree": 0}, "on_each_pair's_order": {"agree": 3, "disagree": 0}, "mean_difference": 0.157, "mean_absolute_difference_as_percent_of_the_mean_size": 1.9, "mean_absolute_difference_in_changes_between_members_as_percent_of_their_mean_size": 41.5}, "B2GP-PLYP-D3(BJ) against ωB97M-V": {"on_each_member's_sign": {"agree": 3, "disagree": 0}, "on_each_pair's_order": {"agree": 3, "disagree": 0}, "mean_difference": 0.37, "mean_absolute_difference_as_percent_of_the_mean_size": 4.4, "mean_absolute_difference_in_changes_between_members_as_percent_of_their_mean_size": 4.6}}}, {"quantity": "the adiabatic ionisation energy, in eV", "methods_and_checks": ["Single points in PySCF, in a triple-zeta basis with diffuse functions (quadruple zeta for CCSD(T)), on ωB97X-D3(BJ) structures, with a shared spin–orbit shift and, unless the value is vertical, zero-point energy. A member may never have been made. Each ion has the lowest form that any start reached. Other isomers weren't searched for, and may lie lower. The check that follows covers only the members that are marked as within it. On 23 measured adiabatic ionisation energies of transition metals' compounds (small oxides, carbonyls, Cp compounds and three monofluorides), ωB97M-V is off by a mean of 0.22 eV (2.9%), which passes the limit of 5% that was set beforehand, as do its trends."], "members": [{"member": "Mo(CO)3", "note": "It's within the check. ωB97M-V is 0.37 eV from CCSD(T) for this value, so the main value is unsure.", "ωB97M-V": 7.71, "PBE0-D3(BJ)": 8.08, "r²SCAN-D4": 8.21, "B2GP-PLYP-D3(BJ)": 8.25, "CCSD(T)": 8.09}, {"member": "Mo(CO)2(PF3)", "ωB97M-V": 7.79, "PBE0-D3(BJ)": 8.06, "r²SCAN-D4": 8.13, "B2GP-PLYP-D3(BJ)": 8.27}, {"member": "Mo(PF3)3", "ωB97M-V": 7.95, "PBE0-D3(BJ)": 8.1, "r²SCAN-D4": 8.11, "B2GP-PLYP-D3(BJ)": 8.35}], "agreement": {"margin": 0.05, "all methods": {"on_each_member's_sign": {"agree": 3, "disagree": 0}, "on_each_pair's_order": {"agree": 0, "disagree": 2, "too_close_to_tell": 1}}, "PBE0-D3(BJ) against ωB97M-V": {"on_each_member's_sign": {"agree": 3, "disagree": 0}, "on_each_pair's_order": {"agree": 0, "disagree": 0, "too_close_to_tell": 3}, "mean_difference": 0.263, "mean_absolute_difference_as_percent_of_the_mean_size": 3.4, "mean_absolute_difference_in_changes_between_members_as_percent_of_their_mean_size": 91.7}, "r²SCAN-D4 against ωB97M-V": {"on_each_member's_sign": {"agree": 3, "disagree": 0}, "on_each_pair's_order": {"agree": 0, "disagree": 2, "too_close_to_tell": 1}, "mean_difference": 0.333, "mean_absolute_difference_as_percent_of_the_mean_size": 4.3, "mean_absolute_difference_in_changes_between_members_as_percent_of_their_mean_size": 141.7}, "B2GP-PLYP-D3(BJ) against ωB97M-V": {"on_each_member's_sign": {"agree": 3, "disagree": 0}, "on_each_pair's_order": {"agree": 2, "disagree": 0, "too_close_to_tell": 1}, "mean_difference": 0.473, "mean_absolute_difference_as_percent_of_the_mean_size": 6.1, "mean_absolute_difference_in_changes_between_members_as_percent_of_their_mean_size": 58.3}}}, {"quantity": "the adiabatic electron affinity, in eV", "methods_and_checks": ["Single points in PySCF, in a triple-zeta basis with diffuse functions (quadruple zeta for CCSD(T)), on ωB97X-D3(BJ) structures, with a shared spin–orbit shift and, unless the value is vertical, zero-point energy. A member may never have been made. Each ion has the lowest form that any start reached. Other isomers weren't searched for, and may lie lower. The check that follows covers only the members that are marked as within it. On 36 measured adiabatic electron affinities of transition metals' compounds (mostly oxides and carbonyls, with only two halides), ωB97M-V is off by a mean of 0.20 eV (9.8%), which passes the limit of 12% that was set beforehand, as do its trends."], "members": [{"member": "Mo(CO)3", "note": "It's within the check.", "ωB97M-V": 1.08, "PBE0-D3(BJ)": 1.28, "r²SCAN-D4": 1.35, "B2GP-PLYP-D3(BJ)": 1.33, "CCSD(T)": 1.36}, {"member": "Mo(CO)2(PF3)", "ωB97M-V": 1.27, "PBE0-D3(BJ)": 1.43, "r²SCAN-D4": 1.5, "B2GP-PLYP-D3(BJ)": 1.48}, {"member": "Mo(PF3)3", "ωB97M-V": 1.69, "PBE0-D3(BJ)": 1.73, "r²SCAN-D4": 1.78, "B2GP-PLYP-D3(BJ)": 1.73}], "agreement": {"margin": 0.05, "all methods": {"on_each_member's_sign": {"agree": 3, "disagree": 0}, "on_each_pair's_order": {"agree": 3, "disagree": 0}}, "PBE0-D3(BJ) against ωB97M-V": {"on_each_member's_sign": {"agree": 3, "disagree": 0}, "on_each_pair's_order": {"agree": 3, "disagree": 0}, "mean_difference": 0.133, "mean_absolute_difference_as_percent_of_the_mean_size": 9.9, "mean_absolute_difference_in_changes_between_members_as_percent_of_their_mean_size": 26.2}, "r²SCAN-D4 against ωB97M-V": {"on_each_member's_sign": {"agree": 3, "disagree": 0}, "on_each_pair's_order": {"agree": 3, "disagree": 0}, "mean_difference": 0.197, "mean_absolute_difference_as_percent_of_the_mean_size": 14.6, "mean_absolute_difference_in_changes_between_members_as_percent_of_their_mean_size": 29.5}, "B2GP-PLYP-D3(BJ) against ωB97M-V": {"on_each_member's_sign": {"agree": 3, "disagree": 0}, "on_each_pair's_order": {"agree": 3, "disagree": 0}, "mean_difference": 0.167, "mean_absolute_difference_as_percent_of_the_mean_size": 12.4, "mean_absolute_difference_in_changes_between_members_as_percent_of_their_mean_size": 34.4}}}, {"quantity": "the peak of the total cross section for ionisation by electrons, in Å²", "methods_and_checks": ["The binary-encounter-Bethe (BEB) model, on PySCF's Hartree–Fock orbitals with its threshold moved to DFT's ionisation energy, or on G₀W₀'s levels from ωB97X-D3(BJ). Both have core potentials beyond Ne. On 1 measured peak cross section of a transition metal's compound, BEB on Hartree–Fock's levels is off by 0.30 Å² (2.0%), but that is too few to judge."], "members": [{"member": "Mo(CO)3", "BEB on Hartree–Fock's levels": 14.1, "BEB on G₀W₀'s levels": 16.1}, {"member": "Mo(CO)2(PF3)", "BEB on Hartree–Fock's levels": 15.9, "BEB on G₀W₀'s levels": 18.7}, {"member": "Mo(PF3)3", "BEB on Hartree–Fock's levels": 20.3, "BEB on G₀W₀'s levels": 24.3}], "agreement": {"BEB on G₀W₀'s levels against BEB on Hartree–Fock's levels": {"on_each_member's_sign": {"agree": 3, "disagree": 0}, "on_each_pair's_order": {"agree": 3, "disagree": 0}, "mean_difference": 2.93, "mean_absolute_difference_as_percent_of_the_mean_size": 17.5, "mean_absolute_difference_in_changes_between_members_as_percent_of_their_mean_size": 32.3}}}, {"quantity": "the mean static electronic polarisability, in Å³", "methods_and_checks": ["ωB97M-V without its VV10 term, in PySCF, with all electrons in x2c-TZVPPall and diffuse functions. The polarisability is the electronic part alone, from the dipole in small static fields. The check that follows covers only the members that are marked as within it. On 16 measured polarisabilities (of hydrides, halides, three metallocenes and OsO4), ωB97M-V is off by a mean of 0.31 Å³ (3.6%), which passes the limit of 6% that was set beforehand, as do its trends."], "members": [{"member": "Mo(CO)3", "ωB97M-V": 12.7}, {"member": "Mo(CO)2(PF3)", "ωB97M-V": 13.9}, {"member": "Mo(PF3)3", "ωB97M-V": 16.3}]}]}